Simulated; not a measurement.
{"formula": "Ba3Ga2Si2", "space_group": "Immm", "property": "relaxed structure and formation energy", "method": {"name": "r²SCAN", "program": "dft", "known_error": "On alloys and other crystals with few anions or none in our tests, it missed measured formation enthalpies by 0.05 eV per atom and volumes by 1.5% on average. Its competing phases and elements may have used one too. Put on one zero, their energies agreed within 0.13 meV per atom in nine of ten, but about one magnetic run in fifty ended in another state."}, "notes": ["A learned potential took the relaxation's first steps, and DFT finished it. No distortion of lower symmetry was looked for, except any that an order of spins or orbitals brings, so the crystal may be unstable against one.", "The hull is built from a list of measured and predicted phases of these elements, in the same method. Most of those were relaxed by a learned potential and then loosely by DFT, which in a few left the potential's cell as it was.", "The states at the Fermi level are averaged over about 0.1 eV.", "A label such as Ba1 counts that element's sites, in the structure's order.", "The formation energy is relative to bcc Ba, α-Ga and diamond Si.", "Our list of phases has no other structure of this formula, so none was compared."], "structure": {"cell": {"a": 4.266, "b": 5.085, "c": 19.754}, "sites": [["Ba", "2a", 0, 0, 0], ["Ba", "4j", 0.5, 0, 0.183], ["Ga", "4i", 0, 0, 0.4371], ["Si", "4j", 0.5, 0, 0.3685]], "relaxed_in": "r²SCAN", "before_relaxation": {"source": "a calculated one, made by putting other elements into a structure from the Materials Project or the Crystallography Open Database and relaxing it with the learned potential PET-OMat", "space_group": "Immm", "cell": {"a": 4.311, "b": 5.101, "c": 19.752}, "sites": [["Ba", "2a", 0, 0, 0], ["Ba", "4j", 0.5, 0, 0.1828], ["Ga", "4i", 0, 0, 0.4365], ["Si", "4j", 0.5, 0, 0.367]]}}, "values": {"formation_energy_eV_per_atom": -0.558, "energy_above_hull_meV_per_atom": 0, "cohesive_energy_eV_per_atom": 3.58, "band_gap_eV": 0.0, "states_at_fermi_level_per_eV_per_atom": 0.35, "unenhanced_sommerfeld_coefficient_mJ_per_K2_per_mol_of_atoms": 0.83, "density_g_per_cm3": 4.71, "volume_Å3_per_atom": 30.61, "magnetic_order": "none", "dimensions_of_bonding": 3, "is_polar": false, "nearest_neighbours_Å": {"Ga–Ga": 2.49, "Ga–Si": 2.53, "Ba–Si": 3.47, "Ba–Ga": 3.48}, "neighbours": {"Ba1": "8 Ga at 3.54 Å, 4 Si at 3.63 Å and 6 Ba (4 at 4.20 and 2 at 4.27 Å)", "Ba2": "5 Si (4 at 3.47 and 1 at 3.66 Å), 2 Ga at 3.48 Å and 8 Ba (2 at 4.20, 4 at 4.24 and 2 at 4.27 Å)", "Ga": "1 Ga at 2.49 Å, 2 Si at 2.53 Å and 6 Ba (2 at 3.48 and 4 at 3.54 Å)", "Si": "2 Ga at 2.53 Å (115° apart) and 7 Ba (4 at 3.47, 2 at 3.63 and 1 at 3.66 Å)"}, "lowest_mixture_of_other_formulas": [{"formula": "Ba3Ga5Si", "space_group": "P-62m", "share_of_atoms": 0.514, "formation_energy_eV_per_atom": -0.585, "structure_is_from": "our own calculations"}, {"formula": "BaSi", "space_group": "Cmcm", "share_of_atoms": 0.343, "formation_energy_eV_per_atom": -0.531, "structure_is_from": "the Materials Project"}, {"formula": "Ba3Si2", "space_group": "P4_32_12", "share_of_atoms": 0.143, "formation_energy_eV_per_atom": -0.484, "structure_is_by_analogy": true}], "energy_above_that_mixture_meV_per_atom": -5}, "notes_on_the_results": {"notes": ["The relaxed crystal is itself among the listed phases, one built by analogy with a form of Ba₃Al₂Si₂.", "No moments survive from a start with parallel spins."]}, "run_times": {"relaxation_and_ground_state": ["The learned potential PET-MAD, first guess at the structure, which DFT may not use (7 atoms): 10 s on 4 vCPUs (AMD EPYC).", "r²SCAN single point, 4 runs (7 atoms): from 10 s (48 k-points, spin-polarised) to 17 s (480 k-points) on 4 vCPUs (AMD EPYC), summing to 56 s.", "r²SCAN relaxation (7 atoms, 240 k-points, 5 steps): 10 s on 16 vCPUs (AMD EPYC).", "r²SCAN single point with band energies (7 atoms, 200 k-points, bands at 186 k-points): 11 s on 16 vCPUs (AMD EPYC).", "Together these used 10 vCPU-minutes."]}}